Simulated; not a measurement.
{"formula": "RuIrO4", "space_group": "Cmmm", "property": "orbital make-up of the electronic states", "method": {"name": "r²SCAN, with Löwdin's projections of the states", "program": "our DFT code", "known_error": "In our tests on 61 crystals, our DFT code and VASP agreed within 0.05 eV on a centre and 1 point on a share nine times in ten, but another choice of orbitals often changes a share by 10 to 60% of itself, and typically moves a centre by 0.1 eV, or by 0.3 for an early metal's d and 0.7 for a metal's p."}, "notes": ["Our DFT code projects the states on free atoms' orbitals, made orthogonal by Löwdin's method, and our own script averages over energy, so counts and shares are approximate.", "A shell's centre is the mean energy of the middle 80% of its filled states, over all its element's atoms, and its marks are the means around their 10% and 90% points. Its count includes its share of the bonds, so a formally empty shell has one too.", "What a shell has below the lowest energy that is counted, as in the 2s bands of N, O and F, is left out, so its count can be short.", "Energies are from the Fermi level, and states are counted down to −12 eV. A shell may have gaps between its marks, so its centre is a mean and needn't be a level. Weight in a distant band can pull a mark far out, and the centre too.", "Densities of states are of both spins, and are converged to about 5%, except beside narrow peaks and in dips. Those at the Fermi level are averaged over about 0.1 eV, so beside a steep edge they take in its tail.", "The rest of the states lies in shells that aren't named, such as most elements' outer s, or in no orbital, as between the atoms. Most metals' empty p shells aren't projected on, so their neighbours' counts and shares take in part of that weight.", "These states are calculated without spin–orbit coupling, which would split Ir 5d.", "The remaining notes are on the crystal's structure and ground state.", "Without a U, r²SCAN can turn an insulating oxide or halide with moments into a metal.", "The magnetic orders were compared without spin–orbit coupling, which is strong on Ru, and can change which is lowest.", "r²SCAN can give a metal moments that are too large, or that the real one lacks, and can choose the wrong order."], "structure": {"cell": {"a": 6.348, "b": 6.344, "c": 3.137}, "sites": [["Ru", "2a", 0, 0, 0], ["Ir", "2c", 0.5, 0, 0.5], ["O", "4h", 0.1919, 0, 0.5], ["O", "4i", 0, 0.307, 0]], "relaxed_in": "r²SCAN", "starting_structure": "a calculated one from the Open Quantum Materials Database"}, "values": {"filled_shells": {"Ru 4d": {"electrons_per_atom": 6.0, "centre_eV": -3.2, "lower_mark_eV": -7.8, "upper_mark_eV": -0.6}, "Ir 5d": {"electrons_per_atom": 6.7, "centre_eV": -3.71, "lower_mark_eV": -8.0, "upper_mark_eV": -0.8}, "O 2p": {"electrons_per_atom": 4.8, "centre_eV": -5.31, "lower_mark_eV": -8.0, "upper_mark_eV": -2.0}}, "states_at_the_fermi_level_per_eV_per_atom": 0.35, "mean_states_per_eV_per_atom_in_ranges_from_the_fermi_level": {"−1.5 to 0 eV": 0.69, "−0.3 to 0 eV": 0.39, "0 to 0.3 eV": 0.36, "0 to 1.5 eV": 0.33}, "shares_at_the_fermi_level_percent": {"O 2p": 40, "Ir 5d": 34, "Ru 4d": 24, "the rest": 2}, "states_at_the_fermi_level_per_eV_per_atom_of_its_element": {"Ru 4d": 0.5, "Ir 5d": 0.7, "O 2p": 0.21}}, "ground_state": {"method": "r²SCAN", "program": "our DFT code", "energy_above_hull_meV_per_atom": 0, "magnetic_order": "antiferromagnetic"}, "notes_on_the_results": {"notes": ["Within 1.5 eV of the Fermi level the density of states, per eV and atom and averaged over about 0.1 eV, is highest (1.00) at −1.00 eV. It stays above half of that from −1.93 to −0.38 eV. Within 1.5 eV of the Fermi level it is lowest (0.037) at the upper end of that range."]}, "run_times": {"this_property": ["Our DFT code, r²SCAN single point with density of states (12 atoms, 392 k-points, 2,535-point k-mesh for the density of states, spin-polarised): 43 s on 16 vCPUs (AMD EPYC)."]}}